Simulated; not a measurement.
{"formula": "NaSbS2", "space_group": "C2/c", "property": "band gap", "method": {"name": "HSE06, without phonons or spin–orbit coupling, but for the values that name the coupling", "program": "dft", "known_error": "In our tests on 150 semiconductors to which it gave 1 to 4 eV, HSE06 missed the measured gap by 0.3 eV on average, and was up to about 1 eV too narrow in ionic ones."}, "notes": ["HSE06's band edges were sought on its k-mesh, at points where the ground state's bands lie at or near their edges, and where its own levels pointed to a narrower gap. So a place that symmetry doesn't fix is usually taken from those bands, and is only rough.", "The change that spin–orbit coupling makes to the gap is from HSE06 made self-consistent with it.", "In our tests on 16 gaps under 4 eV, HSE06 with the coupling was 0.2 eV narrower than measured on average, and it can be 1 eV narrower in an ionic crystal.", "Coordinates of k are in the reciprocal axes of the conventional cell."], "values": {"band_gap_eV": 1.57, "gap_type": "indirect, but nearly direct", "valence_top_at": "zone-boundary point k = (0, 1, 0)", "conduction_bottom_at": "near k = (0.95, 0, −0.56)", "least_direct_gap_eV": 1.59, "least_direct_gap_at": "zone-boundary point k = (0, 1, 0)", "band_gap_with_spin_orbit_eV": 1.51, "gap_type_with_spin_orbit": "direct, or nearly so", "least_direct_gap_with_spin_orbit_eV": 1.51}, "measured": ["The measured optical gap is 1.73 eV, at room temperature, by diffuse reflectance, on a powder, taken here to be of the form with space group C2/c (Leung et al., Journal of Materials Chemistry C, 2019).", "A measured optical gap includes the effect of vibrations, which usually narrow it, by as much as 1 eV in the widest gaps. The exciton's binding lowers it too, and only some calculations include that. It can lie above a calculated one where the gap is indirect or forbidden, or where it is read from a Tauc plot, which depends on the kind of transition that is assumed.", "Measured on NaSbS2 (alloy, Fm-3m): smallest direct gap 2.0 eV (film, optical absorption)."], "structure": {"cell": {"a": 8.285, "b": 8.328, "c": 6.863, "beta": 124.58}, "sites": [["Na", "4e", 0, 0.1343, 0.25], ["Sb", "4e", 0, 0.6015, 0.25], ["S", "8f", 0.2213, 0.4114, 0.2407]], "relaxed_in": "r²SCAN", "starting_structure": "a measured one from the Crystallography Open Database"}, "ground_state": {"method": "r²SCAN", "program": "dft", "energy_above_hull_meV_per_atom": 0, "band_gap_eV": 1.2, "band_gap_with_spin_orbit_eV": 1.15, "magnetic_order": "none"}, "notes_on_the_results": {"notes": ["The remaining notes are on the crystal's structure and ground state.", "The crystal's relaxation began in space group P-1 with 8 atoms in the primitive cell, and ended within 0.03 Å of the higher symmetry of space group C2/c."]}, "run_times": {"this_property": ["HSE06 single point with band energies, 2 runs (8 atoms): 6 s (3×3×3 k-mesh, bands at 2 k-points) and 16 s (100 k-points, bands at 5 k-points) on 16 vCPUs (AMD EPYC).", "HSE06+SOC single point with band energies (8 atoms, 3×3×3 k-mesh, bands at 2 k-points): 47 s on 16 vCPUs (AMD EPYC).", "Together these used 18 vCPU-minutes."]}}